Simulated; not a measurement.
{"formula": "Cu6TiGeS8", "space_group": "F-43m", "property": "band gap", "method": {"name": "HSE06, without phonons or spin–orbit coupling", "program": "dft", "known_error": "In our tests HSE06 closed several narrow gaps, of up to 0.3 eV, and an optical one of 0.75 eV. A zero can also be false where the real crystal has a lower symmetry."}, "notes": ["The calculation keeps the crystal's symmetry, so it could miss a gap that needs orbitals or charges to order, or atoms to pair."], "caution": "The crystal's structure or ground state is in some doubt; see the notes after the results.", "values": {"band_gap_eV": 0.0}, "structure": {"cell": {"a": 10.516}, "sites": [["Cu", "24f", 0.2496, 0, 0], ["Ti", "4c", 0.25, 0.25, 0.25], ["Ge", "4d", 0.75, 0.75, 0.75], ["S", "16e", 0.1245, 0.1245, 0.1245], ["S", "16e", 0.6255, 0.6255, 0.6255]], "relaxed_in": "r²SCAN", "starting_structure": "a calculated one, made by putting other elements into a structure from the Materials Project or the Crystallography Open Database and relaxing it with the learned potential PET-OMat"}, "ground_state": {"method": "r²SCAN", "program": "dft", "energy_above_hull_meV_per_atom": 24, "band_gap_eV": 0.0, "magnetic_order": "none", "kind_of_order_is_decided_in_this_method": false}, "notes_on_the_results": {"notes": ["The remaining notes are on the crystal's structure and ground state.", "The magnetic order is undecided, since the lowest states are too close to rank with confidence.", "The ground state's Fermi level lies about 0.2 eV below a gap of about 0.8 eV, with 2 holes between them for every 16 atoms."]}, "run_times": {"this_property": ["HSE06 single point with band energies (16 atoms, 4×4×4 k-mesh, bands at 2 k-points): 45 s on 16 vCPUs (AMD EPYC).", "HSE06 single point (16 atoms, 4×4×4 k-mesh): 30 s on 16 vCPUs (AMD EPYC).", "Together these used 20 vCPU-minutes."]}}